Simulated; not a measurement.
{"formula": "NiSbAs", "space_group": "P2/m", "property": "Bader charges", "method": {"name": "r²SCAN, with Bader's analysis of the density", "program": "our DFT code", "known_error": "In our tests on over 100 crystals, our DFT code's and VASP's mean charges of an element differed by 0.01 e in the median, and by about 0.3 e at most, in perchlorates, where our DFT code's match a calculation with all the electrons."}, "notes": ["Sites are numbered by element in the order of the structure's list, and are given only where an element's atoms differ by 0.05 e or more.", "A Bader charge is not an oxidation state: in a salt it's usually smaller, and in an alloy it also counts how the atoms share the space.", "Our own script averages the atoms' charges, and gives any maximum of the density on a bond between two like atoms of a non-metal or metalloid to those atoms.", "Electrons between the atoms, as in an electride, count as an atom's unless the density has a maximum there.", "The values leave out spin–orbit coupling."], "caution": "The crystal's structure or ground state is in some doubt; see the notes after the results.", "structure": {"cell": {"a": 4.965, "b": 3.727, "c": 6.082, "beta": 92.82}, "sites": [["Ni", "1a", 0, 0, 0], ["Ni", "1h", 0.5, 0.5, 0.5], ["Sb", "2m", 0.2236, 0, 0.6481], ["As", "2n", 0.2939, 0.5, 0.1256]], "relaxed_in": "r²SCAN", "starting_structure": "a calculated one from the Open Quantum Materials Database"}, "values": {"mean_charges_e": {"Ni": -0.12, "Sb": 0.27, "As": -0.15}, "charges_of_unlike_sites_e": {"Ni1": -0.04, "Ni2": -0.2}, "mean_basin_volumes_Å3": {"Ni": 12.9, "Sb": 22.9, "As": 20.3}}, "ground_state": {"method": "r²SCAN", "program": "our DFT code", "energy_above_hull_meV_per_atom": 61, "magnetic_order": "none"}, "notes_on_the_results": {"notes": ["The remaining notes are on the crystal's structure and ground state.", "Another structure of this formula, one from Alexandria in space group Pmn2_1, lies 50 meV per atom below the crystal."]}, "run_times": {"this_property": ["Our DFT code, r²SCAN single point with Bader charges (6 atoms, 756 k-points): 66 s on 4 vCPUs (Intel Xeon)."]}}